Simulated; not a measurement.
{"formula": "Sr3OTe2", "space_group": "C2/c", "property": "spin–orbit splittings at the band edges", "method": {"name": "r²SCAN with spin–orbit coupling", "program": "dft", "known_error": "In our tests on 11 semiconductors with no atom heavier than tellurium, r²SCAN's split-off energies were typically 5% under the measured ones (in Carrier and Wei, arXiv:cond-mat/0403409), while its gaps are usually too narrow, and its spin splittings have had only one test against measurement (Sakano et al., arXiv:1205.3005)."}, "notes": ["The bands, and so the gap, were made self-consistent with spin–orbit coupling, with no atom moved.", "The crystal has an inversion, which with time reversal keeps every level twofold, so no band's spins are split.", "The remaining notes are on the crystal's structure and ground state.", "The gap in r²SCAN+rVV10 is typically 20 to 30% too narrow, by our tests.", "With spin–orbit coupling a gap in r²SCAN+rVV10 is usually too narrow, so it needn't be nearer the real one than the gap without."], "caution": "The crystal's structure or ground state is in some doubt; see the notes after the results.", "values": {"r²SCAN_gap_without_the_coupling_eV": 2.89, "r²SCAN_gap_with_the_coupling_eV": 2.68, "valence_top_at": "Γ", "conduction_bottom_at": "Γ", "valence_spin_splitting_meV": 0, "valence_spin_splitting_coefficient_α_eV_Å": 0, "conduction_spin_splitting_meV": 0, "conduction_spin_splitting_coefficient_α_eV_Å": 0}, "structure": {"cell": {"a": 6.952, "b": 13.97, "c": 15.611, "beta": 93.66}, "sites": [["Sr", "4e", 0, 0, 0.25], ["Sr", "4e", 0, 0.4097, 0.25], ["Sr", "8f", 0.1991, 0.3351, 0.8656], ["Sr", "8f", 0.2405, 0.0954, 0.5403], ["O", "8f", 0.228, 0.4998, 0.836], ["Te", "8f", 0.2202, 0.2024, 0.3452], ["Te", "8f", 0.243, 0.1044, 0.9266]], "relaxed_in": "r²SCAN+rVV10", "starting_structure": "a calculated one from the Alexandria database"}, "ground_state": {"method": "r²SCAN+rVV10", "program": "dft", "energy_above_hull_meV_per_atom": 53, "magnetic_order": "none"}, "notes_on_the_results": {"notes": ["Without the coupling, neither edge is a threefold level that lies clear of the other bands, so no split-off energy is given.", "The remaining notes are on the crystal's structure and ground state.", "The ground state's band edges weren't searched for again with spin–orbit coupling, so its gap with that may be too wide."]}, "run_times": {"this_property": ["r²SCAN single point (24 atoms, 16 k-points): 25 s on 4 vCPUs (AMD EPYC).", "r²SCAN single point (24 atoms, 75 k-points): 18 s on 16 vCPUs (AMD EPYC).", "r²SCAN single point with band energies (24 atoms, 16 k-points, bands at 38 k-points): 24 s on 16 vCPUs (AMD EPYC).", "r²SCAN single point with band energies (24 atoms, 16 k-points, bands at 5 k-points): 29 s on 4 vCPUs (AMD EPYC).", "r²SCAN+SOC single point with band energies (24 atoms, 16 k-points, with a search for the band edges over many further k-points): 39 s on 16 vCPUs (AMD EPYC).", "Together these used 25 vCPU-minutes."]}}